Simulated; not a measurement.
{"formula": "Au5Si", "space_group": "Cm", "property": "electric field gradients and quadrupole couplings", "method": {"name": "r²SCAN", "program": "dft", "known_error": "These runs use's own PAW data, which differ from the ground state's."}, "notes": ["The gradients are for atoms at rest. Vzz is the tensor's principal value of largest size. A coupling is the size of eQVzz/h, for the isotope's tabulated quadrupole moment Q (Stone, IAEA, INDC(NDS)-0833, 2021). A site's number counts its element's sites in the structure's order.", "Spin–orbit coupling is left out, which can move the gradients at and beside Au. In our tests it moved some heavy elements' by next to nothing, and Bi's in Bi₂Se₃ by over half.", "The remaining notes are on the crystal's structure and ground state.", "Another structure of this formula, one from Alexandria in space group P1, lies 38 meV per atom below the crystal."], "caution": "Some of these results are doubtful; see the notes after them.", "structure": {"cell": {"a": 9.861, "b": 2.883, "c": 7.586, "beta": 101.88}, "sites": [["Au", "2a", 0, 0, 0], ["Au", "2a", 0.0423, 0, 0.405], ["Au", "2a", 0.303, 0, 0.1676], ["Au", "2a", 0.3986, 0, 0.666], ["Au", "2a", 0.6924, 0, 0.83], ["Si", "2a", 0.7506, 0, 0.4234]], "relaxed_in": "r²SCAN", "starting_structure": "a calculated one from the Alexandria database"}, "values": {"sites": {"Au1": {"Vzz_1e21_V_per_m2": 9.39, "asymmetry": 0.72, "Vzz_axis": "at 90° to its shortest bond (to Au)", "isotope": "197Au", "quadrupole_coupling_size_MHz": 124, "highest_NQR_line_MHz": 67.2}, "Au2": {"Vzz_1e21_V_per_m2": -10.5, "asymmetry": 0.49, "Vzz_axis": "along b", "isotope": "197Au", "quadrupole_coupling_size_MHz": 138, "highest_NQR_line_MHz": 71.9}, "Au3": {"Vzz_1e21_V_per_m2": -10.3, "asymmetry": 0.42, "Vzz_axis": "along b", "isotope": "197Au", "quadrupole_coupling_size_MHz": 136, "highest_NQR_line_MHz": 69.9}, "Au4": {"Vzz_1e21_V_per_m2": -8.01, "asymmetry": 0.58, "Vzz_axis": "along b", "isotope": "197Au", "quadrupole_coupling_size_MHz": 106, "highest_NQR_line_MHz": 55.9}, "Au5": {"Vzz_1e21_V_per_m2": 9.63, "asymmetry": 0.25, "Vzz_axis": "at 90° to its shortest bond (to Au)", "isotope": "197Au", "quadrupole_coupling_size_MHz": 127, "highest_NQR_line_MHz": 64.3}, "Si": {"Vzz_1e21_V_per_m2": 1.67, "asymmetry": 0.83}}}, "ground_state": {"method": "r²SCAN", "program": "dft", "energy_above_hull_meV_per_atom": 89, "magnetic_order": "none"}, "notes_on_the_results": {"notes": ["By Löwdin's projections in the DFT code, Au2's d orbitals hold 9.66 electrons, and dxy + dx²−y² − (dxz + dyz)/2 − dz² is +0.03, with z along the axis of Vzz; Au3's d orbitals hold 9.67 electrons, and dxy + dx²−y² − (dxz + dyz)/2 − dz² is +0.02, with z along the axis of Vzz; Au5's d orbitals hold 9.79 electrons, and dxy + dx²−y² − (dxz + dyz)/2 − dz² is −0.02, with z along the axis of Vzz. These counts move charge from anions to cations, so they compare only between sites with like neighbours, and to about 0.03 electron. A positive imbalance makes Vzz more positive, but uneven p orbitals, which aren't counted, often outweigh it.", "The gradient at Au1, Au2, Au3, Au4 and Au5 is less sure than the known error says. Those of linear gold(I) were 11 to 38% too small, and those of square-planar gold(III) up to 1.9 mm/s off, most of all where the measured one is near zero.", "At Si, a coarser mesh of k-points may change the gradient by up to a quarter, or by 0.04 × 10²¹ V/m² where it is small.", "Where the asymmetry is near 1, Vzz's sign and axis say little."]}, "run_times": {"this_property": ["r²SCAN single point with electric field gradients (6 atoms, 4,500 k-points): 66 s on 16 vCPUs (Intel Xeon).", "r²SCAN single point with electric field gradients on a coarser k-mesh as a check (6 atoms, 1,800 k-points): 1.7 min on 4 vCPUs (Intel Xeon).", "r²SCAN single point (6 atoms, 960 k-points): 94 s on 4 vCPUs (Intel Xeon).", "Together these used 31 vCPU-minutes."]}}